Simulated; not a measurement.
{"molecule": "Si(SiH3)Cl3", "what": "The cross section and rate for the ionisation of trichloro(silyl)silane by electrons, with its polarisability, in the gas", "formula": "H3Cl3Si2", "ligands": {"SiH3": "silyl"}, "about": "Each species is calculated as one molecule in vacuum, in its lowest form found. Molecules are chosen to fill series, and some have never been made.", "series": ["The ions of M(SiH3)Cl3, in the gas", "The ions of SiCl3X, in the gas", "The ions of Si(SiH3)X3, in the gas", "The ions of Si(SiH3)₄₋ₙClₙ, in the gas", "The ions of Si(SiH3)Clₙ, in the gas"], "method": {"structure": "The lowest form found of the neutral, a singlet, from starts that the learned potential OrbMol-v2 proposed. It was relaxed in ωB97X-D3(BJ), in PySCF.", "cross_section": "The binary-encounter-Bethe (BEB) model of Kim and Rudd (Phys. Rev. A 50, 3954), a formula with no fitted constant, on the binding and kinetic energies of Hartree–Fock orbitals from PySCF 2.15.1. Those are in def2-TZVP. The level with the largest share (95%) of the orbital that ωB97X-D3(BJ)'s ion lacks is moved to ωB97M-V's vertical ionisation energy, as is any that lies above that, and the others keep Hartree–Fock's energies, which are often too deep. The rates depend strongly on those levels, so they're rougher than the peak. It's the total over all the ions that a collision gives, but leaves out excitation followed by autoionisation. Orbitals of like energies are listed together. Atoms beyond Ne have that basis uncontracted, and SBKJC core potentials, after Huo and Kim (Chem. Phys. Lett. 319, 576). Ionisation from those cores is left out.", "on_G₀W₀'s_levels": "The same sum, on ωB97X-D3(BJ)'s orbitals in that basis, with their binding energies from PySCF's G₀W₀ (density-fitted, by analytic continuation), and with no level moved. Each estimates a band of the photoelectron spectrum, without spin–orbit coupling, though beyond about 20 eV a real band often breaks up into satellites. Levels that DFT puts deeper than 40 eV only keep DFT's energies, and are marked so. A level's make-up is Löwdin's, in the free atoms' orbitals.", "dipole_and_polarisability": "ωB97M-V without its VV10 term, in PySCF, with all electrons in x2c-TZVPPall and diffuse functions. The polarisability is the electronic part alone, from the dipole in small static fields."}, "checks_against_measurements": ["On 13 measured peak cross sections of main-group molecules (etchants, CO2 and halides of Si, Ga, Ge and Sn), BEB on Hartree–Fock's levels is off by a mean of 1.54 Å² (20.6%), and it misses the limits that were set beforehand (20% in values, 50% in their differences, and 85% of those with the right sign). Its mean signed error is -9.8%, and its largest is 3.71 Å². Its differences between related molecules are 38% off, and 10 of the 11 that are clearly not zero have the right sign. On those 13, BEB on G₀W₀'s levels is off by 22.7%, and misses the limits too. On 7 more (alcohols, oxides of nitrogen and C2H2), which are too few to judge, the two are off by 12.5% and 20.6%, or 16.1% and 19.5% with a rough value for SiMe4.", "The rates, and the cross sections away from the peak, aren't checked.", "On 240 measured photoelectron bands up to 20 eV, of 50 small closed-shell molecules with no metal (matched in order), G₀W₀ is off by a mean of 0.24 eV (1.6%) and at most 1.0 eV, which passes the limit of 3% that was set beforehand. On 58 measured first bands of closed shells, many with heavy atoms, G₀W₀ is off by a mean of 0.15 eV (1.3%) and at most 0.5 eV, which passes the limit of 3% that was set beforehand. Radicals' aren't checked.", "On 16 measured polarisabilities (of hydrides, halides, three metallocenes and OsO4), ωB97M-V is off by a mean of 0.31 Å³ (3.6%), which passes the limit of 6% that was set beforehand, as do its trends. It had no case like this one, so this counts as unchecked."], "vertical_ionisation_energy_eV": {"ωB97M-V": 10.61, "PBE0-D3(BJ)": 10.39, "r²SCAN-D4": 10.23, "B2GP-PLYP-D3(BJ)": 10.57, "CCSD(T)": 10.72}, "Hartree–Fock_orbitals_[binding_eV,kinetic_eV,electrons]": [[11.4, 20.0, 2, "moved to the ionisation energy"], [12.6, 25.0, 2], [12.9, 23.8, 4], [13.7, 21.6, 4], [13.9, 16.3, 4], [14.8, 18.1, 2], [15.7, 21.2, 4], [18.6, 16.1, 2], [20.9, 9.4, 2], [30.1, 14.9, 4], [31.2, 12.4, 2]], "BEB_cross_section_Å²": {"12 eV": 0.207, "15 eV": 1.58, "20 eV": 5.53, "30 eV": 10.9, "50 eV": 15.0, "70 eV": 15.6, "100 eV": 14.9, "200 eV": 11.4, "500 eV": 6.45, "1000 eV": 3.85}, "its_peak": {"eV": 68, "Å²": 15.6}, "BEB_rate_coefficient_for_Maxwellian_electrons_m³_per_s": {"kT = 2 eV": {"value": 2.3e-16, "with_the_methods'_highest_and_lowest_ionisation_energies": [2.2e-16, 2.6e-16]}, "kT = 3 eV": {"value": 2.4e-15, "with_the_methods'_highest_and_lowest_ionisation_energies": [2.3e-15, 2.5e-15]}, "kT = 5 eV": {"value": 1.9e-14, "with_the_methods'_highest_and_lowest_ionisation_energies": [1.8e-14, 1.9e-14]}, "kT = 10 eV": {"value": 1.1e-13, "with_the_methods'_highest_and_lowest_ionisation_energies": [1.1e-13, 1.1e-13]}}, "on_G₀W₀'s_levels": {"G₀W₀_levels_[binding_eV,kinetic_eV,electrons,make-up]": [[10.9, 20.4, 2, "48% Cl 3p, 35% Si 3p"], [11.9, 25.3, 2, "100% Cl 3p"], [12.2, 24.0, 4, "92% Cl 3p"], [12.9, 22.3, 4, "90% Cl 3p"], [13.3, 15.8, 4, "45% H 1s, 34% Si 3p"], [13.9, 17.8, 2, "60% Cl 3p, 30% Si 3p"], [14.8, 21.0, 4, "76% Cl 3p"], [17.3, 16.0, 2, "43% Cl 3p, 25% Si 3s"], [19.0, 9.5, 2, "50% Si 3s, 24% H 1s"], [25.4, 15.0, 4, "85% Cl 3s"], [26.4, 12.2, 2, "74% Cl 3s"]], "BEB_cross_section_Å²": {"12 eV": 0.167, "15 eV": 2.21, "20 eV": 6.7, "30 eV": 12.6, "50 eV": 16.9, "70 eV": 17.4, "100 eV": 16.4, "200 eV": 12.4, "500 eV": 6.97, "1000 eV": 4.15}, "its_peak": {"eV": 66, "Å²": 17.4}, "BEB_rate_coefficient_for_Maxwellian_electrons_m³_per_s": {"kT = 2 eV": 2.9e-16, "kT = 3 eV": 3e-15, "kT = 5 eV": 2.2e-14, "kT = 10 eV": 1.2e-13}, "agreement": "Its first level, at 10.88 eV, is 3% above ωB97M-V's vertical ionisation energy. Its peak is 11% above that on Hartree–Fock's levels, and its rate at kT = 3 eV is 25% above theirs."}, "in_ωB97M-V": {"dipole_moment_D": 1.54, "mean_polarisability_Å³": 14.3}, "atoms_in_ωB97X-D3(BJ)_Å": "Si 0.000 0.000 0.000; Si -1.405 -1.323 -1.278; H -1.285 -2.724 -0.811; H -0.992 -1.214 -2.697; H -2.793 -0.837 -1.105; Cl -0.516 -0.101 1.969; Cl -0.114 1.948 -0.590; Cl 1.935 -0.614 -0.186", "run_times": ["ωB97X-D3(BJ) relaxations of a neutral species, with its vibrations, and its single points in four functionals and with spin–orbit coupling, and its ions at that structure, its Hartree–Fock orbitals and its dipole in small fields, in PySCF (8 atoms): 423 s on 4 vCPUs (AMD EPYC).", "ωB97X-D3(BJ) single points of a neutral and its cation, with the neutral's Hartree–Fock orbitals and G0W0 levels, in PySCF (8 atoms): 68 s on 4 vCPUs (Intel Xeon)."]}